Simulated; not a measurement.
{"material": "amorphous B₀.₇La₀.₃O₁.₅ on 4H-SiC", "family": "amorphous insulators on GaN and silicon carbide", "design": {"channel": "4H-SiC", "host": "B", "guest": "La", "share": 0.3, "nitrogen": 0}, "what": "one periodic stack of amorphous B₀.₇La₀.₃O₁.₅ and 4H-SiC(0001), with two interfaces", "formula": "La13B31C120H24O78Si120", "method": "Quenched from the melt with the learned potential PET-MAD, and partly relaxed in r²SCAN with the channel's inner planes held. The barriers use this stack's line-up, HSE06 edges for the channel, and dielectric-dependent PBE0 edges for the vibrating glass. The channel is two mirrored halves, whose backs are capped with hydrogen and face each other across a gap.", "check_against_measurements": {"summary": "Barriers for holes were compared with 18 photoemission values from three groups, mostly of simple oxides on GaN. A change of insulator within one group's values was 0.63 eV off, against 1.03 eV for predicting no change, but among the metal oxides alone it was hardly better than predicting no change. Barriers for electrons failed the same check (1.6 eV off, no better than no change), and oxynitrides, the interface's own dipole and the other properties are unchecked.", "properties": {"barrier for holes": {"bar": "missed, with an error in a change of 0.63 eV, where 0.5 was allowed and predicting no change gives 1.03", "least_change_taken_as_resolved": "0.65 eV"}}, "failed": {"barrier for electrons": "an error in a change of 1.63 eV, against a bar of 0.50 and 1.60 for predicting no change"}}, "known_limit": "Against 12 measured cases on GaN and SiC, ten of this method's conduction edges were within about 0.8 eV, as often high as low. MgO's was about 3 eV too low, and that of an oxide of Al and Ti 1.5 eV too high. So a change in the barrier for electrons between insulators was no better than predicting none.", "caveats": ["By our own rule, a cell is partly crystallised if its cations' strongest Bragg peak is over half a perfect crystal's. Glassy ones have 0.15 to 0.4 of it, and some lie between.", "The hybrid's gaps of these glasses can miss those of real films by about 2 eV either way. Silica's is 9.9 eV against a measured 8.9 (Afanas'ev and Stesmans, 2000), and MgO's barriers on GaN are 2.3 eV for holes and 0.1 for electrons, against a measured 1.2 and 2.8 (Supardan and colleagues, 2019)."], "quench_ps": 13.8, "partly_crystallised": false, "strongest_bragg_peak_of_the_cations": 0.162, "barriers_ev": {"electrons": 2.294, "holes": 2.164}, "r2scan_gap_at_one_k_point_ev": 2.996, "largest_force_left_ev_angstrom": 0.195, "structure_from_learned_potential": {"lattice_angstrom": [[9.228, 5.328, 0.0], [-9.228, 5.328, 0.0], [0.0, 0.0, 44.926]], "sites_fractional": [["Si", 0.9912, 0.4932, 0.6104], ["Si", 0.1669, 0.8309, 0.6097], ["Si", 0.0088, 0.008, 0.6106], ["Si", 0.1674, 0.3317, 0.6092], ["Si", 0.3275, 0.6688, 0.6101], ["Si", 0.3319, 0.1707, 0.606], ["Si", 0.4983, 0.4973, 0.6095], ["Si", 0.662, 0.8365, 0.6098], ["Si", 0.5037, 0.9997, 0.6104], ["Si", 0.6526, 0.3301, 0.6094], ["Si", 0.8316, 0.6706, 0.6108], ["Si", 0.8349, 0.1735, 0.6103], ["C", 0.159, 0.6615, 0.5959], ["C", 0.3351, 0.0006, 0.597], ["C", 0.1658, 0.1679, 0.5933], ["C", 0.3327, 0.5033, 0.5972], ["C", 0.4956, 0.8324, 0.5952], ["C", 0.4963, 0.3349, 0.5928], ["C", 0.6644, 0.6693, 0.5969], ["C", 0.8354, 0.0036, 0.5981], ["C", 0.6662, 0.1686, 0.5963], ["C", 0.8268, 0.4991, 0.5973], ["C", 0.0014, 0.8363, 0.5972], ["C", 0.0008, 0.3341, 0.5958], ["Si", 0.1648, 0.6651, 0.5539], ["Si", 0.3341, 0.9998, 0.5541], ["Si", 0.1661, 0.1667, 0.5527], ["Si", 0.3333, 0.5008, 0.5544], ["Si", 0.499, 0.8329, 0.5537], ["Si", 0.4997, 0.3339, 0.5524], ["Si", 0.6662, 0.6671, 0.5543], ["Si", 0.8341, 0.001, 0.5547], ["Si", 0.6665, 0.1669, 0.5541], ["Si", 0.832, 0.5, 0.5545], ["Si", 0.0003, 0.834, 0.5544], ["Si", 0.0002, 0.3334, 0.5539], ["C", 0.1667, 0.5, 0.54], ["C", 0.3333, 0.8333, 0.54], ["C", 0.1667, 1.0, 0.54], ["C", 0.3333, 0.3333, 0.54], ["C", 0.5, 0.6667, 0.54], ["C", 0.5, 0.1667, 0.54], ["C", 0.6667, 0.5, 0.54], ["C", 0.8333, 0.8333, 0.54], ["C", 0.6667, 1.0, 0.54], ["C", 0.8333, 0.3333, 0.54], ["C", 0.0, 0.6667, 0.54], ["C", 0.0, 0.1667, 0.54], ["Si", 0.1667, 0.5, 0.4979], ["Si", 0.3333, 0.8333, 0.4979], ["Si", 0.1667, 1.0, 0.4979], ["Si", 0.3333, 0.3333, 0.4979], ["Si", 0.5, 0.6667, 0.4979], ["Si", 0.5, 0.1667, 0.4979], ["Si", 0.6667, 0.5, 0.4979], ["Si", 0.8333, 0.8333, 0.4979], ["Si", 0.6667, 1.0, 0.4979], ["Si", 0.8333, 0.3333, 0.4979], ["Si", 0.0, 0.6667, 0.4979], ["Si", 0.0, 0.1667, 0.4979], ["C", 0.1667, 0.6667, 0.4839], ["C", 0.3333, 0.0, 0.4839], ["C", 0.1667, 0.1667, 0.4839], ["C", 0.3333, 0.5, 0.4839], ["C", 0.5, 0.8333, 0.4839], ["C", 0.5, 0.3333, 0.4839], ["C", 0.6667, 0.6667, 0.4839], ["C", 0.8333, 0.0, 0.4839], ["C", 0.6667, 0.1667, 0.4839], ["C", 0.8333, 0.5, 0.4839], ["C", 0.0, 0.8333, 0.4839], ["C", 0.0, 0.3333, 0.4839], ["Si", 0.1667, 0.6667, 0.4418], ["Si", 0.3333, 0.0, 0.4418], ["Si", 0.1667, 0.1667, 0.4418], ["Si", 0.3333, 0.5, 0.4418], ["Si", 0.5, 0.8333, 0.4418], ["Si", 0.5, 0.3333, 0.4418], ["Si", 0.6667, 0.6667, 0.4418], ["Si", 0.8333, 0.0, 0.4418], ["Si", 0.6667, 0.1667, 0.4418], ["Si", 0.8333, 0.5, 0.4418], ["Si", 0.0, 0.8333, 0.4418], ["Si", 0.0, 0.3333, 0.4418], ["C", 1.0, 0.5, 0.428], ["C", 0.1667, 0.8333, 0.428], ["C", 0.0, 0.0, 0.428], ["C", 0.1667, 0.3333, 0.428], ["C", 0.3333, 0.6667, 0.428], ["C", 0.3333, 0.1667, 0.428], ["C", 0.5, 0.5, 0.428], ["C", 0.6667, 0.8333, 0.428], ["C", 0.5, 1.0, 0.428], ["C", 0.6667, 0.3333, 0.428], ["C", 0.8333, 0.6667, 0.428], ["C", 0.8333, 0.1667, 0.428], ["Si", 1.0, 0.5, 0.3858], ["Si", 0.1667, 0.8333, 0.3858], ["Si", 0.0, 0.0, 0.3858], ["Si", 0.1667, 0.3333, 0.3858], ["Si", 0.3333, 0.6667, 0.3858], ["Si", 0.3333, 0.1667, 0.3858], ["Si", 0.5, 0.5, 0.3858], ["Si", 0.6667, 0.8333, 0.3858], ["Si", 0.5, 1.0, 0.3858], ["Si", 0.6667, 0.3333, 0.3858], ["Si", 0.8333, 0.6667, 0.3858], ["Si", 0.8333, 0.1667, 0.3858], ["C", 0.1667, 0.6667, 0.3718], ["C", 0.3333, 0.0, 0.3718], ["C", 0.1667, 0.1667, 0.3718], ["C", 0.3333, 0.5, 0.3718], ["C", 0.5, 0.8333, 0.3718], ["C", 0.5, 0.3333, 0.3718], ["C", 0.6667, 0.6667, 0.3718], ["C", 0.8333, 0.0, 0.3718], ["C", 0.6667, 0.1667, 0.3718], ["C", 0.8333, 0.5, 0.3718], ["C", 0.0, 0.8333, 0.3718], ["C", 0.0, 0.3333, 0.3718], ["H", 0.1667, 0.6667, 0.348], ["H", 0.3333, 0.0, 0.348], ["H", 0.1667, 0.1667, 0.348], ["H", 0.3333, 0.5, 0.348], ["H", 0.5, 0.8333, 0.348], ["H", 0.5, 0.3333, 0.348], ["H", 0.6667, 0.6667, 0.348], ["H", 0.8333, 0.0, 0.348], ["H", 0.6667, 0.1667, 0.348], ["H", 0.8333, 0.5, 0.348], ["H", 0.0, 0.8333, 0.348], ["H", 0.0, 0.3333, 0.348], ["Si", 0.9941, 0.4983, 0.9993], ["Si", 0.1662, 0.8312, 0.9989], ["Si", 0.9978, 0.9954, 0.0022], ["Si", 0.1679, 0.3343, 0.0006], ["Si", 0.3294, 0.6584, 0.9997], ["Si", 0.3406, 0.1676, 0.9968], ["Si", 0.4916, 0.4981, 0.9994], ["Si", 0.6632, 0.8368, 0.0003], ["Si", 0.5038, 0.9997, 0.0001], ["Si", 0.6703, 0.3384, 0.001], ["Si", 0.8341, 0.6753, 0.9999], ["Si", 0.83, 0.1625, 0.0009], ["C", 0.1638, 0.6627, 0.0128], ["C", 0.3356, 0.9999, 0.0126], ["C", 0.1687, 0.1654, 0.0121], ["C", 0.3306, 0.497, 0.0158], ["C", 0.4952, 0.8302, 0.0141], ["C", 0.5012, 0.3354, 0.0129], ["C", 0.6624, 0.6672, 0.0124], ["C", 0.8322, 0.9989, 0.0154], ["C", 0.667, 0.1689, 0.0143], ["C", 0.8337, 0.5062, 0.014], ["C", 0.0015, 0.8329, 0.015], ["C", 0.9976, 0.3317, 0.0128], ["Si", 0.1661, 0.6659, 0.0555], ["Si", 0.3339, 0.0002, 0.0553], ["Si", 0.1678, 0.1666, 0.0555], ["Si", 0.3331, 0.4997, 0.0568], ["Si", 0.4986, 0.8325, 0.0561], ["Si", 0.4998, 0.3335, 0.0556], ["Si", 0.6656, 0.6666, 0.0555], ["Si", 0.833, 0.9997, 0.0567], ["Si", 0.6665, 0.167, 0.0563], ["Si", 0.8337, 0.5018, 0.0562], ["Si", 0.0003, 0.8329, 0.0565], ["Si", 0.9998, 0.3333, 0.0558], ["C", 0.1667, 0.5, 0.0699], ["C", 0.3333, 0.8333, 0.0699], ["C", 0.1667, 1.0, 0.0699], ["C", 0.3333, 0.3333, 0.0699], ["C", 0.5, 0.6667, 0.0699], ["C", 0.5, 0.1667, 0.0699], ["C", 0.6667, 0.5, 0.0699], ["C", 0.8333, 0.8333, 0.0699], ["C", 0.6667, 1.0, 0.0699], ["C", 0.8333, 0.3333, 0.0699], ["C", 0.0, 0.6667, 0.0699], ["C", 0.0, 0.1667, 0.0699], ["Si", 0.1667, 0.5, 0.1121], ["Si", 0.3333, 0.8333, 0.1121], ["Si", 0.1667, 1.0, 0.1121], ["Si", 0.3333, 0.3333, 0.1121], ["Si", 0.5, 0.6667, 0.1121], ["Si", 0.5, 0.1667, 0.1121], ["Si", 0.6667, 0.5, 0.1121], ["Si", 0.8333, 0.8333, 0.1121], ["Si", 0.6667, 1.0, 0.1121], ["Si", 0.8333, 0.3333, 0.1121], ["Si", 0.0, 0.6667, 0.1121], ["Si", 0.0, 0.1667, 0.1121], ["C", 0.1667, 0.6667, 0.1261], ["C", 0.3333, 0.0, 0.1261], ["C", 0.1667, 0.1667, 0.1261], ["C", 0.3333, 0.5, 0.1261], ["C", 0.5, 0.8333, 0.1261], ["C", 0.5, 0.3333, 0.1261], ["C", 0.6667, 0.6667, 0.1261], ["C", 0.8333, 0.0, 0.1261], ["C", 0.6667, 0.1667, 0.1261], ["C", 0.8333, 0.5, 0.1261], ["C", 0.0, 0.8333, 0.1261], ["C", 0.0, 0.3333, 0.1261], ["Si", 0.1667, 0.6667, 0.1681], ["Si", 0.3333, 0.0, 0.1681], ["Si", 0.1667, 0.1667, 0.1681], ["Si", 0.3333, 0.5, 0.1681], ["Si", 0.5, 0.8333, 0.1681], ["Si", 0.5, 0.3333, 0.1681], ["Si", 0.6667, 0.6667, 0.1681], ["Si", 0.8333, 0.0, 0.1681], ["Si", 0.6667, 0.1667, 0.1681], ["Si", 0.8333, 0.5, 0.1681], ["Si", 0.0, 0.8333, 0.1681], ["Si", 0.0, 0.3333, 0.1681], ["C", 1.0, 0.5, 0.182], ["C", 0.1667, 0.8333, 0.182], ["C", 0.0, 0.0, 0.182], ["C", 0.1667, 0.3333, 0.182], ["C", 0.3333, 0.6667, 0.182], ["C", 0.3333, 0.1667, 0.182], ["C", 0.5, 0.5, 0.182], ["C", 0.6667, 0.8333, 0.182], ["C", 0.5, 1.0, 0.182], ["C", 0.6667, 0.3333, 0.182], ["C", 0.8333, 0.6667, 0.182], ["C", 0.8333, 0.1667, 0.182], ["Si", 1.0, 0.5, 0.2242], ["Si", 0.1667, 0.8333, 0.2242], ["Si", 0.0, 0.0, 0.2242], ["Si", 0.1667, 0.3333, 0.2242], ["Si", 0.3333, 0.6667, 0.2242], ["Si", 0.3333, 0.1667, 0.2242], ["Si", 0.5, 0.5, 0.2242], ["Si", 0.6667, 0.8333, 0.2242], ["Si", 0.5, 1.0, 0.2242], ["Si", 0.6667, 0.3333, 0.2242], ["Si", 0.8333, 0.6667, 0.2242], ["Si", 0.8333, 0.1667, 0.2242], ["C", 0.1667, 0.6667, 0.2382], ["C", 0.3333, 0.0, 0.2382], ["C", 0.1667, 0.1667, 0.2382], ["C", 0.3333, 0.5, 0.2382], ["C", 0.5, 0.8333, 0.2382], ["C", 0.5, 0.3333, 0.2382], ["C", 0.6667, 0.6667, 0.2382], ["C", 0.8333, 0.0, 0.2382], ["C", 0.6667, 0.1667, 0.2382], ["C", 0.8333, 0.5, 0.2382], ["C", 0.0, 0.8333, 0.2382], ["C", 0.0, 0.3333, 0.2382], ["H", 0.1667, 0.6667, 0.262], ["H", 0.3333, 0.0, 0.262], ["H", 0.1667, 0.1667, 0.262], ["H", 0.3333, 0.5, 0.262], ["H", 0.5, 0.8333, 0.262], ["H", 0.5, 0.3333, 0.262], ["H", 0.6667, 0.6667, 0.262], ["H", 0.8333, 0.0, 0.262], ["H", 0.6667, 0.1667, 0.262], ["H", 0.8333, 0.5, 0.262], ["H", 0.0, 0.8333, 0.262], ["H", 0.0, 0.3333, 0.262], ["B", 0.7004, 0.1242, 0.9045], ["La", 0.9125, 0.5499, 0.8722], ["O", 0.8517, 0.7181, 0.8628], ["O", 0.464, 0.3116, 0.6867], ["B", 0.8866, 0.8404, 0.9494], ["B", 0.3776, 0.7896, 0.7991], ["O", 0.6889, 0.0077, 0.9212], ["O", 0.1837, 0.5513, 0.7336], ["O", 0.5373, 0.0027, 0.9635], ["B", 0.6546, 0.3883, 0.801], ["O", 0.3749, 0.8799, 0.8832], ["B", 0.3174, 0.4902, 0.9528], ["O", 0.5997, 0.1626, 0.9037], ["O", 0.8078, 0.1352, 0.9644], ["O", 0.7126, 0.1209, 0.8411], ["O", 0.812, 0.3328, 0.6878], ["O", 0.4025, 0.6748, 0.8846], ["O", 0.8325, 0.1913, 0.8882], ["B", 0.7793, 0.672, 0.6747], ["O", 0.1815, 0.8506, 0.8381], ["B", 0.5704, 0.4441, 0.8432], ["O", 0.258, 0.8379, 0.7398], ["O", 0.8154, 0.4697, 0.9204], ["O", 0.9812, 0.0564, 0.7976], ["O", 0.2327, 0.6934, 0.8071], ["O", 0.8682, 0.6987, 0.7566], ["O", 0.7157, 0.8399, 0.831], ["O", 0.2739, 0.7811, 0.6907], ["O", 0.0569, 0.046, 0.6465], ["B", 0.7779, 0.3041, 0.7696], ["O", 0.1725, 0.3072, 0.645], ["O", 0.3636, 0.1757, 0.8909], ["O", 0.9628, 0.4609, 0.6469], ["O", 0.2327, 0.2278, 0.7809], ["O", 0.1617, 0.6427, 0.8784], ["B", 0.2211, 0.1372, 0.8952], ["O", 0.6964, 0.3612, 0.9641], ["O", 0.5587, 0.946, 0.7416], ["O", 0.96, 0.4809, 0.9628], ["O", 0.4425, 0.9346, 0.8057], ["La", 0.4816, 0.1104, 0.8518], ["O", 0.7079, 0.7929, 0.7579], ["La", 0.0488, 0.6388, 0.7622], ["B", 0.3047, 0.7316, 0.8822], ["O", 0.7716, 0.7756, 0.6896], ["O", 0.1832, 0.8194, 0.6457], ["B", 0.8415, 0.2019, 0.8554], ["O", 0.2063, 0.1863, 0.6869], ["O", 0.6716, 0.3706, 0.7249], ["La", 0.4287, 0.0752, 0.7621], ["O", 0.9972, 0.6254, 0.8186], ["La", 0.4567, 0.7094, 0.7314], ["B", 0.9045, 0.2479, 0.7293], ["B", 0.0849, 0.1151, 0.7773], ["O", 0.523, 0.9888, 0.6468], ["O", 0.1543, 0.92, 0.7898], ["B", 0.1588, 0.4165, 0.7296], ["O", 0.8037, 0.1081, 0.7227], ["O", 0.4986, 0.4669, 0.6452], ["O", 0.9758, 0.9713, 0.9657], ["O", 0.8381, 0.707, 0.9633], ["B", 0.3373, 0.2386, 0.7011], ["O", 0.4541, 0.4869, 0.9632], ["O", 0.3235, 0.6222, 0.964], ["B", 0.6811, 0.4965, 0.715], ["O", 0.1455, 0.0369, 0.9163], ["O", 0.8594, 0.8638, 0.9216], ["La", 0.9649, 0.9795, 0.7022], ["La", 0.8731, 0.7781, 0.8128], ["O", 0.4416, 0.4358, 0.8429], ["O", 0.2535, 0.0931, 0.8309], ["O", 0.5394, 0.5751, 0.9015], ["O", 0.8948, 0.3418, 0.7502], ["O", 0.9722, 0.2881, 0.8436], ["B", 0.7403, 0.6912, 0.7493], ["B", 0.8309, 0.4418, 0.9488], ["O", 0.8349, 0.2005, 0.647], ["La", 0.698, 0.8009, 0.8813], ["B", 0.6919, 0.2802, 0.7056], ["B", 0.4105, 0.5734, 0.9026], ["O", 0.3693, 0.1755, 0.961], ["O", 0.8362, 0.6914, 0.6464], ["B", 0.1892, 0.1887, 0.655], ["O", 0.6338, 0.5708, 0.7331], ["O", 0.3286, 0.1981, 0.6424], ["B", 0.2552, 0.7625, 0.6608], ["O", 0.165, 0.8287, 0.9633], ["O", 0.6006, 0.3088, 0.6445], ["La", 0.3273, 0.9704, 0.9289], ["O", 0.2626, 0.3847, 0.7387], ["O", 0.611, 0.9298, 0.6917], ["O", 0.4446, 0.7356, 0.7828], ["O", 0.6263, 0.3917, 0.8644], ["B", 0.1974, 0.9614, 0.8183], ["O", 0.6813, 0.1677, 0.7738], ["O", 0.6663, 0.8685, 0.9645], ["B", 0.2354, 0.2447, 0.7481], ["B", 0.6697, 0.9978, 0.9537], ["La", 0.1977, 0.2861, 0.8339], ["B", 0.6399, 0.0308, 0.7168], ["B", 0.5953, 0.9283, 0.6616], ["O", 0.1059, 0.8664, 0.7046], ["B", 0.8694, 0.3306, 0.6607], ["O", 0.0365, 0.3045, 0.7159], ["O", 0.6492, 0.8543, 0.6457], ["O", 0.5962, 0.138, 0.7107], ["La", 0.6931, 0.9692, 0.793], ["La", 0.5465, 0.3716, 0.9206], ["O", 0.7756, 0.4186, 0.7832], ["B", 0.4887, 0.3351, 0.6557], ["O", 0.1531, 0.2053, 0.8826], ["O", 0.5355, 0.2579, 0.8034], ["O", 0.6675, 0.5057, 0.8171], ["O", 0.3346, 0.2127, 0.7316], ["B", 0.209, 0.8349, 0.711], ["O", 0.1843, 0.3524, 0.9639], ["O", 0.7419, 0.542, 0.688], ["O", 0.3144, 0.6873, 0.6466], ["B", 0.1387, 0.7217, 0.8235], ["O", 0.0783, 0.1164, 0.7463], ["O", 0.3026, 0.4791, 0.921], ["La", 0.0025, 0.1461, 0.9264]]}, "structure_after_r2scan": {"lattice_angstrom": [[9.228, 5.328, 0.0], [-9.228, 5.328, 0.0], [0.0, 0.0, 44.926]], "sites_fractional": [["Si", 0.9937, 0.4944, 0.6103], ["Si", 0.1684, 0.8308, 0.6103], ["Si", 0.0095, 0.0071, 0.6112], ["Si", 0.1681, 0.3312, 0.6095], ["Si", 0.3292, 0.6684, 0.6099], ["Si", 0.333, 0.1698, 0.6064], ["Si", 0.4996, 0.4975, 0.6098], ["Si", 0.6631, 0.8356, 0.6099], ["Si", 0.5055, 0.9997, 0.6106], ["Si", 0.6545, 0.3302, 0.6095], ["Si", 0.8321, 0.6702, 0.6112], ["Si", 0.8357, 0.1744, 0.6106], ["C", 0.1607, 0.6623, 0.5959], ["C", 0.3361, 0.0002, 0.5973], ["C", 0.1665, 0.1671, 0.5936], ["C", 0.3336, 0.5025, 0.5974], ["C", 0.4971, 0.8324, 0.5952], ["C", 0.4973, 0.3345, 0.5931], ["C", 0.6655, 0.6689, 0.597], ["C", 0.8363, 0.0038, 0.5985], ["C", 0.667, 0.1686, 0.5963], ["C", 0.8283, 0.4995, 0.5975], ["C", 0.0023, 0.8355, 0.5977], ["C", 0.0023, 0.3343, 0.5958], ["Si", 0.165, 0.6652, 0.554], ["Si", 0.3342, 0.9997, 0.5543], ["Si", 0.1661, 0.1665, 0.5529], ["Si", 0.3334, 0.5006, 0.5544], ["Si", 0.4992, 0.8329, 0.5538], ["Si", 0.4998, 0.3338, 0.5527], ["Si", 0.6661, 0.6668, 0.5544], ["Si", 0.8345, 0.0012, 0.5549], ["Si", 0.6666, 0.1669, 0.5542], ["Si", 0.8322, 0.4999, 0.5546], ["Si", 0.0006, 0.8338, 0.5547], ["Si", 0.0005, 0.3334, 0.554], ["C", 0.1667, 0.5, 0.54], ["C", 0.3333, 0.8333, 0.54], ["C", 0.1667, 1.0, 0.54], ["C", 0.3333, 0.3333, 0.54], ["C", 0.5, 0.6667, 0.54], ["C", 0.5, 0.1667, 0.54], ["C", 0.6667, 0.5, 0.54], ["C", 0.8333, 0.8333, 0.54], ["C", 0.6667, 1.0, 0.54], ["C", 0.8333, 0.3333, 0.54], ["C", 0.0, 0.6667, 0.54], ["C", 0.0, 0.1667, 0.54], ["Si", 0.1667, 0.5, 0.4979], ["Si", 0.3333, 0.8333, 0.4979], ["Si", 0.1667, 1.0, 0.4979], ["Si", 0.3333, 0.3333, 0.4979], ["Si", 0.5, 0.6667, 0.4979], ["Si", 0.5, 0.1667, 0.4979], ["Si", 0.6667, 0.5, 0.4979], ["Si", 0.8333, 0.8333, 0.4979], ["Si", 0.6667, 1.0, 0.4979], ["Si", 0.8333, 0.3333, 0.4979], ["Si", 0.0, 0.6667, 0.4979], ["Si", 0.0, 0.1667, 0.4979], ["C", 0.1667, 0.6667, 0.4839], ["C", 0.3333, 0.0, 0.4839], ["C", 0.1667, 0.1667, 0.4839], ["C", 0.3333, 0.5, 0.4839], ["C", 0.5, 0.8333, 0.4839], ["C", 0.5, 0.3333, 0.4839], ["C", 0.6667, 0.6667, 0.4839], ["C", 0.8333, 0.0, 0.4839], ["C", 0.6667, 0.1667, 0.4839], ["C", 0.8333, 0.5, 0.4839], ["C", 0.0, 0.8333, 0.4839], ["C", 0.0, 0.3333, 0.4839], ["Si", 0.1667, 0.6667, 0.4418], ["Si", 0.3333, 0.0, 0.4418], ["Si", 0.1667, 0.1667, 0.4418], ["Si", 0.3333, 0.5, 0.4418], ["Si", 0.5, 0.8333, 0.4418], ["Si", 0.5, 0.3333, 0.4418], ["Si", 0.6667, 0.6667, 0.4418], ["Si", 0.8333, 0.0, 0.4418], ["Si", 0.6667, 0.1667, 0.4418], ["Si", 0.8333, 0.5, 0.4418], ["Si", 0.0, 0.8333, 0.4418], ["Si", 0.0, 0.3333, 0.4418], ["C", 1.0, 0.5, 0.428], ["C", 0.1667, 0.8333, 0.428], ["C", 0.0, 0.0, 0.428], ["C", 0.1667, 0.3333, 0.428], ["C", 0.3333, 0.6667, 0.428], ["C", 0.3333, 0.1667, 0.428], ["C", 0.5, 0.5, 0.428], ["C", 0.6667, 0.8333, 0.428], ["C", 0.5, 1.0, 0.428], ["C", 0.6667, 0.3333, 0.428], ["C", 0.8333, 0.6667, 0.428], ["C", 0.8333, 0.1667, 0.428], ["Si", 1.0, 0.5, 0.3858], ["Si", 0.1667, 0.8333, 0.3858], ["Si", 0.0, 0.0, 0.3858], ["Si", 0.1667, 0.3333, 0.3858], ["Si", 0.3333, 0.6667, 0.3858], ["Si", 0.3333, 0.1667, 0.3858], ["Si", 0.5, 0.5, 0.3858], ["Si", 0.6667, 0.8333, 0.3858], ["Si", 0.5, 1.0, 0.3858], ["Si", 0.6667, 0.3333, 0.3858], ["Si", 0.8333, 0.6667, 0.3858], ["Si", 0.8333, 0.1667, 0.3858], ["C", 0.1667, 0.6667, 0.3718], ["C", 0.3333, 0.0, 0.3718], ["C", 0.1667, 0.1667, 0.3718], ["C", 0.3333, 0.5, 0.3718], ["C", 0.5, 0.8333, 0.3718], ["C", 0.5, 0.3333, 0.3718], ["C", 0.6667, 0.6667, 0.3718], ["C", 0.8333, 0.0, 0.3718], ["C", 0.6667, 0.1667, 0.3718], ["C", 0.8333, 0.5, 0.3718], ["C", 0.0, 0.8333, 0.3718], ["C", 0.0, 0.3333, 0.3718], ["H", 0.1667, 0.6667, 0.348], ["H", 0.3333, 0.0, 0.348], ["H", 0.1667, 0.1667, 0.348], ["H", 0.3333, 0.5, 0.348], ["H", 0.5, 0.8333, 0.348], ["H", 0.5, 0.3333, 0.348], ["H", 0.6667, 0.6667, 0.348], ["H", 0.8333, 0.0, 0.348], ["H", 0.6667, 0.1667, 0.348], ["H", 0.8333, 0.5, 0.348], ["H", 0.0, 0.8333, 0.348], ["H", 0.0, 0.3333, 0.348], ["Si", 0.9955, 0.4976, 0.9995], ["Si", 0.1677, 0.8306, 0.9991], ["Si", 0.9987, 0.9949, 0.0024], ["Si", 0.1679, 0.3327, 0.0009], ["Si", 0.3301, 0.6574, 0.9999], ["Si", 0.3425, 0.1664, 0.9968], ["Si", 0.4919, 0.4965, 0.9993], ["Si", 0.664, 0.8347, 0.0007], ["Si", 0.5044, 0.9981, 0.0002], ["Si", 0.6718, 0.3379, 0.0009], ["Si", 0.8352, 0.6745, 0.0001], ["Si", 0.8306, 0.161, 0.0008], ["C", 0.1648, 0.6621, 0.013], ["C", 0.3364, 0.9989, 0.0128], ["C", 0.1697, 0.1645, 0.0122], ["C", 0.3312, 0.496, 0.016], ["C", 0.4958, 0.8288, 0.0143], ["C", 0.5025, 0.3347, 0.0129], ["C", 0.6629, 0.6653, 0.0125], ["C", 0.8332, 0.998, 0.0155], ["C", 0.6678, 0.1682, 0.0141], ["C", 0.8349, 0.5056, 0.0141], ["C", 0.0027, 0.8323, 0.0151], ["C", 0.9979, 0.3307, 0.0129], ["Si", 0.1662, 0.6656, 0.0555], ["Si", 0.3341, 1.0, 0.0553], ["Si", 0.168, 0.1663, 0.0554], ["Si", 0.3331, 0.4995, 0.0567], ["Si", 0.4985, 0.832, 0.056], ["Si", 0.5002, 0.3334, 0.0555], ["Si", 0.6655, 0.6661, 0.0555], ["Si", 0.8331, 0.9996, 0.0567], ["Si", 0.6665, 0.1669, 0.0561], ["Si", 0.8339, 0.5018, 0.0561], ["Si", 0.0006, 0.8327, 0.0564], ["Si", 0.9996, 0.3329, 0.0557], ["C", 0.1667, 0.5, 0.0699], ["C", 0.3333, 0.8333, 0.0699], ["C", 0.1667, 1.0, 0.0699], ["C", 0.3333, 0.3333, 0.0699], ["C", 0.5, 0.6667, 0.0699], ["C", 0.5, 0.1667, 0.0699], ["C", 0.6667, 0.5, 0.0699], ["C", 0.8333, 0.8333, 0.0699], ["C", 0.6667, 1.0, 0.0699], ["C", 0.8333, 0.3333, 0.0699], ["C", 0.0, 0.6667, 0.0699], ["C", 0.0, 0.1667, 0.0699], ["Si", 0.1667, 0.5, 0.1121], ["Si", 0.3333, 0.8333, 0.1121], ["Si", 0.1667, 1.0, 0.1121], ["Si", 0.3333, 0.3333, 0.1121], ["Si", 0.5, 0.6667, 0.1121], ["Si", 0.5, 0.1667, 0.1121], ["Si", 0.6667, 0.5, 0.1121], ["Si", 0.8333, 0.8333, 0.1121], ["Si", 0.6667, 1.0, 0.1121], ["Si", 0.8333, 0.3333, 0.1121], ["Si", 0.0, 0.6667, 0.1121], ["Si", 0.0, 0.1667, 0.1121], ["C", 0.1667, 0.6667, 0.1261], ["C", 0.3333, 0.0, 0.1261], ["C", 0.1667, 0.1667, 0.1261], ["C", 0.3333, 0.5, 0.1261], ["C", 0.5, 0.8333, 0.1261], ["C", 0.5, 0.3333, 0.1261], ["C", 0.6667, 0.6667, 0.1261], ["C", 0.8333, 0.0, 0.1261], ["C", 0.6667, 0.1667, 0.1261], ["C", 0.8333, 0.5, 0.1261], ["C", 0.0, 0.8333, 0.1261], ["C", 0.0, 0.3333, 0.1261], ["Si", 0.1667, 0.6667, 0.1681], ["Si", 0.3333, 0.0, 0.1681], ["Si", 0.1667, 0.1667, 0.1681], ["Si", 0.3333, 0.5, 0.1681], ["Si", 0.5, 0.8333, 0.1681], ["Si", 0.5, 0.3333, 0.1681], ["Si", 0.6667, 0.6667, 0.1681], ["Si", 0.8333, 0.0, 0.1681], ["Si", 0.6667, 0.1667, 0.1681], ["Si", 0.8333, 0.5, 0.1681], ["Si", 0.0, 0.8333, 0.1681], ["Si", 0.0, 0.3333, 0.1681], ["C", 1.0, 0.5, 0.182], ["C", 0.1667, 0.8333, 0.182], ["C", 0.0, 0.0, 0.182], ["C", 0.1667, 0.3333, 0.182], ["C", 0.3333, 0.6667, 0.182], ["C", 0.3333, 0.1667, 0.182], ["C", 0.5, 0.5, 0.182], ["C", 0.6667, 0.8333, 0.182], ["C", 0.5, 1.0, 0.182], ["C", 0.6667, 0.3333, 0.182], ["C", 0.8333, 0.6667, 0.182], ["C", 0.8333, 0.1667, 0.182], ["Si", 1.0, 0.5, 0.2242], ["Si", 0.1667, 0.8333, 0.2242], ["Si", 0.0, 0.0, 0.2242], ["Si", 0.1667, 0.3333, 0.2242], ["Si", 0.3333, 0.6667, 0.2242], ["Si", 0.3333, 0.1667, 0.2242], ["Si", 0.5, 0.5, 0.2242], ["Si", 0.6667, 0.8333, 0.2242], ["Si", 0.5, 1.0, 0.2242], ["Si", 0.6667, 0.3333, 0.2242], ["Si", 0.8333, 0.6667, 0.2242], ["Si", 0.8333, 0.1667, 0.2242], ["C", 0.1667, 0.6667, 0.2382], ["C", 0.3333, 0.0, 0.2382], ["C", 0.1667, 0.1667, 0.2382], ["C", 0.3333, 0.5, 0.2382], ["C", 0.5, 0.8333, 0.2382], ["C", 0.5, 0.3333, 0.2382], ["C", 0.6667, 0.6667, 0.2382], ["C", 0.8333, 0.0, 0.2382], ["C", 0.6667, 0.1667, 0.2382], ["C", 0.8333, 0.5, 0.2382], ["C", 0.0, 0.8333, 0.2382], ["C", 0.0, 0.3333, 0.2382], ["H", 0.1667, 0.6667, 0.262], ["H", 0.3333, 0.0, 0.262], ["H", 0.1667, 0.1667, 0.262], ["H", 0.3333, 0.5, 0.262], ["H", 0.5, 0.8333, 0.262], ["H", 0.5, 0.3333, 0.262], ["H", 0.6667, 0.6667, 0.262], ["H", 0.8333, 0.0, 0.262], ["H", 0.6667, 0.1667, 0.262], ["H", 0.8333, 0.5, 0.262], ["H", 0.0, 0.8333, 0.262], ["H", 0.0, 0.3333, 0.262], ["B", 0.7002, 0.1131, 0.9045], ["La", 0.8958, 0.5216, 0.8675], ["O", 0.8482, 0.6993, 0.8646], ["O", 0.4711, 0.3143, 0.6872], ["B", 0.8913, 0.8411, 0.9497], ["B", 0.3933, 0.7975, 0.7999], ["O", 0.6866, 0.9973, 0.9215], ["O", 0.2074, 0.5658, 0.7359], ["O", 0.5372, 0.9985, 0.9636], ["B", 0.678, 0.3918, 0.8011], ["O", 0.383, 0.8654, 0.8844], ["B", 0.3165, 0.4871, 0.9531], ["O", 0.6007, 0.1533, 0.9034], ["O", 0.8085, 0.1316, 0.9643], ["O", 0.7168, 0.1248, 0.8419], ["O", 0.8238, 0.3434, 0.6881], ["O", 0.3898, 0.6482, 0.8813], ["O", 0.8341, 0.1793, 0.8888], ["B", 0.7812, 0.673, 0.6753], ["O", 0.212, 0.8719, 0.8395], ["B", 0.5789, 0.4396, 0.8424], ["O", 0.2975, 0.8503, 0.7403], ["O", 0.8216, 0.4618, 0.9194], ["O", 0.9957, 0.0736, 0.7982], ["O", 0.2552, 0.7024, 0.8099], ["O", 0.8804, 0.691, 0.7593], ["O", 0.7464, 0.8584, 0.8347], ["O", 0.2903, 0.7847, 0.6906], ["O", 0.0601, 0.0435, 0.6471], ["B", 0.8075, 0.3129, 0.77], ["O", 0.1727, 0.3049, 0.6453], ["O", 0.3654, 0.1655, 0.8909], ["O", 0.9704, 0.4655, 0.6468], ["O", 0.2431, 0.2425, 0.7803], ["O", 0.1826, 0.6544, 0.8616], ["B", 0.2245, 0.1319, 0.8952], ["O", 0.7009, 0.3626, 0.9639], ["O", 0.5954, 0.9561, 0.7422], ["O", 0.9639, 0.4812, 0.9629], ["O", 0.4599, 0.9457, 0.8049], ["La", 0.4814, 0.1027, 0.8505], ["O", 0.7261, 0.7888, 0.7642], ["La", 0.0791, 0.6614, 0.7666], ["B", 0.3155, 0.7253, 0.8764], ["O", 0.7817, 0.7804, 0.6908], ["O", 0.1864, 0.819, 0.6466], ["B", 0.8451, 0.2013, 0.8563], ["O", 0.2123, 0.1859, 0.6872], ["O", 0.6819, 0.3741, 0.7261], ["La", 0.4629, 0.09, 0.7607], ["O", 0.0194, 0.6404, 0.8224], ["La", 0.4776, 0.7166, 0.7335], ["B", 0.9286, 0.2627, 0.7274], ["B", 0.0959, 0.1315, 0.7772], ["O", 0.5277, 0.9887, 0.6471], ["O", 0.1504, 0.9121, 0.7905], ["B", 0.1797, 0.4322, 0.729], ["O", 0.8294, 0.1231, 0.72], ["O", 0.503, 0.469, 0.6456], ["O", 0.9789, 0.9718, 0.9659], ["O", 0.8412, 0.7074, 0.9635], ["B", 0.344, 0.2398, 0.7013], ["O", 0.4523, 0.4822, 0.9631], ["O", 0.3242, 0.6198, 0.9643], ["B", 0.6888, 0.4996, 0.7166], ["O", 0.1501, 0.0372, 0.9172], ["O", 0.865, 0.8649, 0.9219], ["La", 0.9876, 0.9708, 0.7039], ["La", 0.8907, 0.7817, 0.8144], ["O", 0.4544, 0.4387, 0.8409], ["O", 0.2663, 0.1033, 0.8279], ["O", 0.5315, 0.5598, 0.9021], ["O", 0.9194, 0.3523, 0.7497], ["O", 0.9748, 0.2972, 0.8454], ["B", 0.7544, 0.6877, 0.7531], ["B", 0.8361, 0.44, 0.9483], ["O", 0.8367, 0.2044, 0.6472], ["La", 0.7019, 0.7876, 0.8823], ["B", 0.7051, 0.2866, 0.7063], ["B", 0.4035, 0.5588, 0.9018], ["O", 0.3754, 0.1721, 0.9611], ["O", 0.835, 0.6896, 0.6469], ["B", 0.1926, 0.188, 0.6551], ["O", 0.6469, 0.5751, 0.7355], ["O", 0.3304, 0.1978, 0.6427], ["B", 0.2618, 0.7629, 0.6609], ["O", 0.1697, 0.8284, 0.9635], ["O", 0.6055, 0.3108, 0.6448], ["La", 0.3314, 0.9647, 0.929], ["O", 0.2816, 0.3945, 0.7372], ["O", 0.6257, 0.9373, 0.6914], ["O", 0.4645, 0.7445, 0.7842], ["O", 0.6246, 0.3802, 0.8643], ["B", 0.2095, 0.965, 0.8178], ["O", 0.7117, 0.1764, 0.7744], ["O", 0.667, 0.8642, 0.9649], ["B", 0.248, 0.2545, 0.7475], ["B", 0.6699, 0.992, 0.9537], ["La", 0.2067, 0.2922, 0.8336], ["B", 0.6662, 0.0397, 0.7164], ["B", 0.6021, 0.9296, 0.6616], ["O", 0.1126, 0.8453, 0.7101], ["B", 0.8766, 0.336, 0.6608], ["O", 0.0601, 0.3269, 0.7138], ["O", 0.6495, 0.8495, 0.6459], ["O", 0.6141, 0.1437, 0.7116], ["La", 0.7103, 0.9747, 0.7949], ["La", 0.5497, 0.3614, 0.9206], ["O", 0.8042, 0.4243, 0.7851], ["B", 0.4974, 0.3404, 0.6562], ["O", 0.1586, 0.2005, 0.8819], ["O", 0.5558, 0.2636, 0.8021], ["O", 0.6895, 0.5053, 0.8186], ["O", 0.3407, 0.2113, 0.7318], ["B", 0.2308, 0.8319, 0.7129], ["O", 0.1832, 0.3496, 0.9643], ["O", 0.7404, 0.5426, 0.6888], ["O", 0.3165, 0.6854, 0.6463], ["B", 0.1665, 0.7206, 0.8332], ["O", 0.0866, 0.129, 0.7462], ["O", 0.2959, 0.4748, 0.9213], ["La", 0.0083, 0.1471, 0.9262]]}, "definitions": "The barrier for holes is the channel's valence edge less the insulator's, and that for electrons is the insulator's conduction edge less the channel's. By our own rule, the glass's valence edge passes over one filled level for every 20 anions, which in oxides usually puts it 0.2 to 0.7 eV under the highest, and with nitrogen can put it further. Its conduction edge passes over up to as many empty levels that are spread over fewer than ten atoms.", "run_times": ["r²SCAN and HSE06 on the channel's crystal (8 atoms): 8 s on 16 vCPUs (Intel Xeon).", "melt, quench and vibrations of the glass with PET-MAD, 6 runs (115 atoms): 2,564 to 2,788 s each on 4 vCPUs (AMD EPYC).", "r²SCAN relaxation of the glass in the DFT code, 6 runs (115 atoms): 233 to 749 s each on 16 vCPUs (AMD EPYC).", "levels of the glass in the DFT code, once with HSE06 and twice with dielectric-dependent PBE0, 6 runs (115 atoms): 263 to 948 s each on 16 vCPUs (AMD EPYC, Intel Xeon).", "melt and quench of the insulator on the channel with PET-MAD, 10 runs (290 atoms): 742 to 2,698 s each on 16 vCPUs (AMD EPYC, Intel Xeon).", "r²SCAN relaxation of the stack in the DFT code, 10 runs (386 atoms): 237 to 485 s each on 16 vCPUs (AMD EPYC, Intel Xeon)."]}